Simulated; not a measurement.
{"formula": "HfPd9Sn2", "space_group": "P4/mmm", "property": "Bader charges", "method": {"name": "r²SCAN, with Bader's analysis of the density", "program": "our DFT code", "known_error": "In our tests on over 100 crystals, our DFT code's and VASP's mean charges of an element differed by 0.01 e in the median, and by about 0.3 e at most, in perchlorates, where our DFT code's match a calculation with all the electrons."}, "notes": ["Sites are numbered by element in the order of the structure's list, and are given only where an element's atoms differ by 0.05 e or more.", "A Bader charge is not an oxidation state: in a salt it's usually smaller, and in an alloy it also counts how the atoms share the space.", "Our own script averages the atoms' charges, and gives any maximum of the density on a bond between two like atoms of a non-metal or metalloid to those atoms.", "Electrons between the atoms, as in an electride, count as an atom's unless the density has a maximum there.", "The values leave out spin–orbit coupling."], "structure": {"cell": {"a": 3.996, "c": 11.982}, "sites": [["Hf", "1a", 0, 0, 0], ["Pd", "1c", 0.5, 0.5, 0], ["Pd", "2e", 0, 0.5, 0.5], ["Pd", "2h", 0.5, 0.5, 0.3327], ["Pd", "4i", 0, 0.5, 0.1633], ["Sn", "2g", 0, 0, 0.3333]], "relaxed_in": "r²SCAN", "starting_structure": "a calculated one from the Alexandria database"}, "values": {"mean_charges_e": {"Hf": 1.86, "Pd": -0.4, "Sn": 0.85}, "charges_of_unlike_sites_e": {"Pd1": -0.55, "Pd2": -0.3, "Pd3": -0.31, "Pd4": -0.45}, "mean_basin_volumes_Å3": {"Hf": 12.3, "Pd": 16.4, "Sn": 15.7}}, "ground_state": {"method": "r²SCAN", "program": "our DFT code", "energy_above_hull_meV_per_atom": 0, "magnetic_order": "none"}, "run_times": {"this_property": ["Our DFT code, r²SCAN single point with Bader charges (12 atoms, 486 k-points): 33 s on 4 vCPUs (AMD EPYC)."]}}